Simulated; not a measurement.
{"formula": "SiO2", "space_group": "Fm-3m", "property": "refractive index and optical absorption", "method": {"name": "r²SCAN by independent particles, moved to HSE06's gap, without excitons, local fields, phonons or spin–orbit coupling", "program": "dft", "known_error": "In our tests on 54 crystals with direct gaps over 1.2 eV, it missed the refractive index measured below the gap by 3% on average, while Abbe numbers were about a quarter too high, and absorption near the edge was often only half the measured."}, "notes": ["The onsets share the error of HSE06's gap. In our tests on 19 crystals other than halides to which it gave over 6 eV, HSE06 missed the measured gap, mostly an edge of absorption, by 0.65 eV on average, and was usually too narrow.", "The remaining notes are on the crystal's structure and ground state.", "The gap in r²SCAN is typically 20 to 30% too narrow, by our tests."], "caution": "The crystal's structure or ground state is in some doubt; see the notes after the results.", "structure": {"cell": {"a": 13.583}, "sites": [["Si", "8c", 0.25, 0.25, 0.25], ["Si", "32f", 0.1142, 0.1142, 0.1142], ["O", "32f", 0.1819, 0.1819, 0.1819], ["O", "48h", 0, 0.1375, 0.1375]], "relaxed_in": "r²SCAN", "starting_structure": "a calculated one from the Alexandria database"}, "values": {"refractive_index_at_long_wavelengths": 1.34, "electronic_permittivity": 1.8, "refractive_index_at_589_nm": 1.35, "abbe_number": 85, "onset_of_direct_absorption_at_1_per_μm_eV": 9.14, "onset_above_band_gap_eV": 1.86, "onset_of_direct_absorption_at_10_per_μm_eV": 9.45, "direct_absorption_at_589_nm_per_μm": 0, "efficiency_of_an_ideal_solar_cell_0.5_μm_thick_by_direct_absorption_percent": 0.0}, "measured": ["Measured on SiO2 (α-quartz, P3121): electronic permittivity 2.4.", "Measured on SiO2 (phase not stated): electronic permittivity 2.3 (from n squared).", "Measured on SiO2 (amorphous): electronic permittivity 2.13 (293 K, square of refractive index).", "Measured on SiO2 (quartz, P3121): refractive index 1.543 (single crystal, at 755 nm).", "Measured on SiO2 (quartz, P3121): refractive index 1.544 (at 589 nm, birefringent)."], "ground_state": {"method": "r²SCAN", "program": "dft", "energy_above_hull_meV_per_atom": 25, "magnetic_order": "none"}, "notes_on_the_results": {"notes": ["Every transition is moved up by 0.98 eV, which makes the least direct gap 7.28 eV, as in HSE06. That is also its band gap.", "The transition across r²SCAN's least direct gap, at Γ, is forbidden or nearly so: its Kane energy 2|p|²/m is under 0.01 eV. The first transition at that point whose mean Kane energy is 1 eV or more lies 1.86 eV higher.", "Direct absorption that is under 1 per μm, but can still matter in a thick piece, begins at the least direct gap of 7.28 eV.", "Up to 14 eV, the mean ε₂, smoothed by 0.1 eV, has peaks of 0.77 at 9.9 eV and 2.3 at 12.0 eV.", "The remaining notes are on the crystal's structure and ground state.", "The crystal lies 25 meV per atom above another structure of this formula, a measured one (COD 9005017) in space group P3_221."]}, "run_times": {"this_property": ["HSE06 single point with band energies (30 atoms, 2×2×2 k-mesh, bands at 1 k-point): 19 s on 16 vCPUs (Intel Xeon).", "r²SCAN single point with independent-particle optics (30 atoms, 3×3×3 k-mesh, 208 bands, k·p interpolation between the k-points): 44 s on 4 vCPUs (AMD EPYC).", "r²SCAN single point with independent-particle optics (30 atoms, 3×3×3 k-mesh, 1 k-point for the optics, 77 empty bands): 16 s on 4 vCPUs (AMD EPYC).", "Together these used 9.1 vCPU-minutes."]}}